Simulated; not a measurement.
{"formula": "TiCuGe", "space_group": "I4/mmm", "property": "relaxed structure and formation energy", "method": {"name": "r²SCAN", "program": "dft", "known_error": "On alloys and other crystals with few anions or none in our tests, it missed measured formation enthalpies by 0.05 eV per atom and volumes by 1.5% on average. Its competing phases and elements may have used any of our builds. Put on one zero, their energies agreed within 0.13 meV per atom in nine of ten, but about one magnetic run in fifty ended in another state."}, "notes": ["A learned potential took the relaxation's first steps, and DFT finished it. No distortion of lower symmetry was looked for, except any that an order of spins or orbitals brings, so the crystal may be unstable against one.", "The hull is built from a list of measured and predicted phases of these elements, in the same method. Most of those were relaxed by a learned potential and then loosely by DFT, which in a few left the potential's cell as it was.", "In our tests the cohesive energies of 22 transition metals missed by 0.4 eV per atom on average, and a compound carries its elements' errors in proportion.", "The states at the Fermi level are averaged over about 0.1 eV.", "The formation energy is relative to ω-Ti (lower in r²SCAN than its usual form), fcc Cu and diamond Ge."], "values": {"formation_energy_eV_per_atom": -0.483, "energy_above_hull_meV_per_atom": 0, "cohesive_energy_eV_per_atom": 4.64, "band_gap_eV": 0.0, "states_at_fermi_level_per_eV_per_atom": 0.31, "unenhanced_sommerfeld_coefficient_mJ_per_K2_per_mol_of_atoms": 0.74, "density_g_per_cm3": 7.05, "volume_Å3_per_atom": 14.45, "magnetic_order": "none", "dimensions_of_bonding": 3, "is_polar": false, "nearest_neighbours_Å": {"Cu–Ge": 2.52, "Ti–Ge": 2.59}, "neighbours": {"Ti": "5 Ge (1 at 2.59 and 4 at 2.61 Å), 4 Cu at 2.87 Å and 4 Ti at 3.33 Å", "Cu": "4 Ge at 2.52 Å, 4 Cu at 2.57 Å and 4 Ti at 2.87 Å [cuboctahedron]", "Ge": "4 Cu at 2.52 Å and 5 Ti (1 at 2.59 and 4 at 2.61 Å)"}, "shortest_distances_of_other_pairs_Å": {"Ge–Ge": 3.5}, "lowest_mixture_of_other_formulas": [{"formula": "Ti5Ge4", "space_group": "Pnma", "share_of_atoms": 0.5, "formation_energy_eV_per_atom": -0.737, "structure_is_from": "the Materials Project"}, {"formula": "Cu", "share_of_atoms": 0.278}, {"formula": "TiCuGe2", "space_group": "P4/nmm", "share_of_atoms": 0.222, "formation_energy_eV_per_atom": -0.341, "structure_is_by_analogy": true}], "energy_above_that_mixture_meV_per_atom": -39}, "structure": {"cell": {"a": 3.634, "c": 13.132}, "sites": [["Ti", "4e", 0, 0, 0.1693], ["Cu", "4c", 0, 0.5, 0], ["Ge", "4e", 0, 0, 0.3669]], "relaxed_in": "r²SCAN", "before_relaxation": {"source": "a guess, made by putting other elements into another crystal's structure, and relaxing or resizing it with learned potentials", "space_group": "I4/mmm", "cell": {"a": 3.634, "c": 13.091}, "sites": [["Ti", "4e", 0, 0, 0.1699], ["Cu", "4c", 0, 0.5, 0], ["Ge", "4e", 0, 0, 0.3673]]}}, "notes_on_the_results": {"notes": ["Another structure of this formula, one from the Materials Project in space group Pnma, lies 22 meV per atom above the crystal.", "The relaxed crystal is itself among the listed phases, one built by analogy with a form of HfCuGe.", "No lower state came from starting with parallel spins."]}, "run_times": {"relaxation_and_ground_state": ["The learned potential PET-MAD, first guess at the structure, which DFT may not use (6 atoms): 11 s on 4 vCPUs (Intel Xeon).", "r²SCAN single point, 5 runs (6 atoms): from 7 s (400 k-points, light settings) to 12 s (1,125 k-points) on 4 vCPUs (AMD EPYC), summing to 48 s.", "r²SCAN relaxation (6 atoms, 400 k-points, 5 steps): 13 s on 4 vCPUs (AMD EPYC).", "r²SCAN single point with band energies (6 atoms, 512 k-points, bands at 223 k-points): 11 s on 4 vCPUs (AMD EPYC).", "Together these used 5.5 vCPU-minutes."]}}